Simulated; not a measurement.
{"material": "amorphous Zr₅₅Hf₄₅ oxide", "family": "amorphous high-κ oxides", "design": {"base": "Zr", "second": "Hf", "second_percent": 45, "third": null, "third_percent": 0, "fourth": null, "fourth_percent": 0, "nitrogen": 0}, "nominal_atomic_percent": {"Hf": 15.0, "O": 66.67, "Zr": 18.33}, "method": "One cell of this glass, which learned potentials quenched from the melt and DFT then relaxed. One cell's values scatter about the glass's. Springs kept the hot anions from pairing. So fast a quench leaves more disorder than a real glass has, and the composition may really crystallise or unmix. VASP then calculated the cells in r²SCAN+rVV10 at one k-point, without spin. A cell counts as relaxed if no force is over 0.15 eV/Å. A learned potential proposes how the ions follow a strain or a field, and directions in which it slides are pinned. That can leave one cell's modulus a fifth too high. The moduli are Voigt's averages, an upper bound. Neighbours are counted within 1.32 times the cation's usual distance to its three nearest anions, and their means are over the cations. The mean bond length averages each kind of bond's median. The formation energy is from the elements' crystals and molecules, whose runs had their own cutoff and k-meshes, with no correction. The electrons' responses are plain r²SCAN's. The spectrum is of independent electrons on a finer mesh, with the empty bands raised by HSE06's shift. Tauc's line is fitted where α is 30,000 to 200,000 per cm, and no gap is given where it ends well below the cells' lowest transitions. The index is at 633 nm, from ε∞ in a finite field, with that spectrum's dispersion.", "check_against_measurements": {"summary": "Against measurements on dense films and bulk glasses of oxides and oxynitrides, this method's mean error, and its root-mean-square error in a change, were: density 1% low and 5% (45 cases); Young's modulus 18% low and 21% (29 cases); index 1% high and 3% (34 cases); dielectric constant κ 3% low and 37% (76 cases); Tauc gap 13% low and 23% (31 cases, and 1 with no value). Over amorphous materials of all sorts, they were 1% high and 2% for 50 bond lengths, and 1% high and 13% for 53 coordination numbers. No formation energy or thermal conductivity was compared.", "properties": {"density": {"bar": "met", "least_change_taken_as_resolved": "12%"}, "Young's modulus": {"bar": "missed, with an error in a change of 21% (23% among films), against a bar of 11% and 64% for predicting no change", "least_change_taken_as_resolved": "26%"}, "refractive index": {"bar": "missed, with an error in a change of 4.1% among films, against a bar of 3.5% and 19% for predicting no change", "least_change_taken_as_resolved": "7%"}, "dielectric constant κ": {"bar": "missed, with an error in a change of 37% (45% among films), against a bar of 15% and 90% for predicting no change", "least_change_taken_as_resolved": "57%"}, "Tauc gap": {"bar": "missed, with an error in a change of 23%, against a bar of 9% and 39% for predicting no change", "least_change_taken_as_resolved": "26%"}, "mean bond length": {"bar": "missed, with an error in a change of 2.7% among films, against a bar of 2% and 22% for predicting no change", "least_change_taken_as_resolved": "4%"}, "mean coordination number": {"bar": "missed, with an error in a change of 13% (15% among films), against a bar of 10% and 69% for predicting no change", "least_change_taken_as_resolved": "17%"}}}, "known_limit": "In the comparison with measurements, five of nine films with much La or Zr had a calculated κ of 1.6 to 1.8 times the measured one, though two of LaLuO₃ had a third too little. So a rise in κ that comes from adding either may not be real.", "atoms_in_the_cell": {"Hf": 15, "O": 66, "Zr": 18}, "density_g_per_cm3": 7.245, "youngs_modulus_gpa": 143.341, "mean_coordination": 6.485, "mean_bond_length_angstrom": 2.122, "formation_energy_ev_per_atom": -3.688, "static_dielectric_constant": 21.966, "refractive_index": 2.14, "tauc_gap_ev": 5.148, "bulk_modulus_gpa": 147.567, "shear_modulus_gpa": 53.561, "electronic_dielectric_constant": 4.433, "hse06_gap_between_levels_at_gamma_ev": 4.972, "failures": [], "structure_from_the_learned_potential": {"cubic_cell_side_angstrom": 10.751, "positions_angstrom": {"Hf": [[6.057, 1.324, 5.763], [10.522, 7.86, 5.171], [5.874, 6.239, 2.328], [4.322, 3.209, 0.307], [1.895, 5.32, 10.096], [5.415, 8.701, 7.743], [3.399, 3.249, 6.957], [2.868, 1.736, 3.336], [0.892, 1.36, 6.333], [5.666, 0.606, 2.098], [7.971, 8.796, 2.125], [8.788, 3.022, 6.785], [0.549, 10.285, 2.701], [0.536, 2.854, 1.156], [4.898, 5.404, 8.849]], "O": [[7.585, 1.623, 2.325], [3.552, 8.255, 4.232], [9.222, 9.626, 10.013], [5.3, 7.372, 9.241], [10.32, 1.502, 0.134], [7.81, 0.779, 9.151], [6.993, 7.61, 3.485], [2.244, 3.467, 0.269], [6.896, 10.194, 3.481], [1.626, 1.082, 1.697], [0.909, 9.898, 9.264], [3.881, 5.322, 10.63], [2.004, 10.34, 6.499], [5.855, 4.409, 1.334], [1.651, 3.361, 2.947], [7.577, 8.763, 7.681], [6.244, 7.172, 6.407], [6.724, 7.58, 0.959], [4.848, 5.94, 4.13], [3.624, 8.241, 6.863], [9.114, 9.112, 4.119], [5.987, 1.688, 0.267], [10.553, 3.177, 5.658], [10.443, 9.006, 7.008], [2.796, 4.816, 8.41], [7.928, 10.653, 5.876], [8.373, 5.484, 1.212], [6.97, 2.2, 7.366], [4.201, 10.186, 1.215], [4.625, 5.261, 6.817], [10.657, 0.728, 4.291], [9.341, 10.533, 2.017], [2.378, 4.659, 5.775], [6.981, 5.343, 8.909], [10.714, 4.654, 0.106], [8.211, 3.066, 0.169], [1.843, 2.304, 7.725], [10.398, 5.997, 4.01], [5.005, 3.383, 9.069], [9.837, 1.195, 7.261], [0.85, 8.494, 3.552], [8.759, 7.239, 5.83], [4.555, 1.347, 7.184], [7.117, 4.921, 3.551], [5.139, 3.155, 5.403], [7.787, 2.293, 4.886], [1.233, 7.176, 9.228], [9.643, 7.795, 1.439], [2.475, 2.18, 5.255], [5.546, 9.869, 5.989], [1.277, 6.514, 1.129], [4.347, 2.255, 2.119], [1.366, 9.2, 1.072], [7.87, 4.844, 6.414], [9.269, 6.795, 9.258], [9.483, 3.952, 8.357], [3.649, 1.395, 10.042], [3.334, 9.122, 9.517], [1.418, 7.252, 6.176], [2.224, 6.075, 3.678], [4.276, 7.424, 1.585], [2.356, 10.579, 3.709], [4.684, 0.739, 4.119], [5.647, 10.067, 9.168], [9.883, 3.733, 2.485], [6.863, 10.072, 0.906]], "Zr": [[9.043, 10.217, 8.034], [10.666, 8.301, 10.414], [2.503, 10.616, 10.519], [2.459, 7.625, 2.472], [8.039, 6.651, 7.625], [7.304, 8.7, 5.235], [10.196, 5.858, 1.952], [6.155, 4.876, 5.339], [1.747, 8.642, 7.822], [3.565, 9.945, 5.232], [3.311, 6.503, 5.453], [0.901, 4.396, 4.481], [7.727, 3.666, 2.11], [8.71, 4.773, 9.95], [8.637, 0.619, 4.024], [8.419, 0.925, 0.289], [5.248, 8.756, 0.124], [5.775, 1.381, 8.968]]}}, "structure_relaxed_by_dft": {"cubic_cell_side_angstrom": 10.72, "positions_angstrom": {"Hf": [[6.022, 1.328, 5.751], [10.452, 7.84, 5.135], [5.859, 6.199, 2.339], [4.338, 3.219, 0.329], [1.888, 5.309, 10.062], [5.263, 8.722, 7.776], [3.364, 3.231, 6.913], [2.882, 1.734, 3.32], [0.869, 1.35, 6.294], [5.664, 0.596, 2.099], [7.968, 8.751, 2.178], [8.76, 3.03, 6.775], [0.576, 10.282, 2.617], [0.566, 2.855, 1.155], [4.88, 5.379, 8.821]], "O": [[7.564, 1.599, 2.343], [3.554, 8.209, 4.171], [9.185, 9.608, 9.959], [5.324, 7.343, 9.231], [10.308, 1.467, 0.189], [7.81, 0.825, 9.13], [6.934, 7.574, 3.514], [2.262, 3.469, 0.267], [6.855, 10.158, 3.496], [1.671, 1.097, 1.657], [0.926, 9.854, 9.255], [3.883, 5.324, 10.597], [1.976, 10.297, 6.421], [5.868, 4.378, 1.357], [1.674, 3.348, 2.933], [7.468, 8.751, 7.672], [6.159, 7.149, 6.409], [6.771, 7.515, 0.983], [4.788, 5.876, 4.093], [3.571, 8.179, 6.76], [9.037, 9.076, 4.134], [5.998, 1.665, 0.284], [10.51, 3.169, 5.638], [10.381, 9.008, 6.987], [2.799, 4.766, 8.389], [7.882, 10.63, 5.892], [8.38, 5.47, 1.259], [6.945, 2.205, 7.338], [4.217, 10.126, 1.159], [4.571, 5.233, 6.792], [10.641, 0.722, 4.247], [9.307, 10.478, 2.043], [2.322, 4.627, 5.741], [6.967, 5.322, 8.923], [10.695, 4.64, 0.116], [8.219, 3.056, 0.232], [1.819, 2.278, 7.698], [10.3, 6.011, 4.009], [5.055, 3.387, 9.089], [9.79, 1.203, 7.223], [0.824, 8.5, 3.52], [8.7, 7.236, 5.857], [4.531, 1.348, 7.182], [7.099, 4.917, 3.575], [5.106, 3.151, 5.392], [7.775, 2.299, 4.865], [1.247, 7.146, 9.171], [9.644, 7.802, 1.446], [2.475, 2.141, 5.239], [5.494, 9.857, 6.015], [1.293, 6.529, 1.075], [4.367, 2.248, 2.122], [1.438, 9.172, 1.04], [7.829, 4.851, 6.434], [9.241, 6.796, 9.269], [9.463, 3.933, 8.364], [3.664, 1.403, 10.014], [3.385, 9.159, 9.191], [1.363, 7.208, 6.133], [2.151, 6.065, 3.624], [4.295, 7.396, 1.562], [2.374, 10.528, 3.634], [4.679, 0.732, 4.101], [5.688, 10.047, 9.211], [9.915, 3.747, 2.535], [6.881, 10.018, 0.937]], "Zr": [[8.948, 10.205, 7.969], [10.618, 8.266, 10.338], [2.56, 10.556, 10.42], [2.462, 7.642, 2.436], [7.963, 6.675, 7.648], [7.224, 8.669, 5.263], [10.21, 5.882, 1.944], [6.123, 4.89, 5.354], [1.719, 8.617, 7.75], [3.543, 9.895, 5.177], [3.263, 6.457, 5.414], [0.845, 4.389, 4.429], [7.767, 3.65, 2.185], [8.676, 4.748, 9.951], [8.614, 0.599, 4.027], [8.403, 0.906, 0.303], [5.347, 8.695, 0.151], [5.768, 1.385, 8.953]]}}, "run_times": ["melt and quench on the learned potential PET-MAD-S 1.6 (with VASP's single points, to correct its pressure), 4 runs (99 atoms): 7,047 to 10,570 s each on 4 vCPUs (AMD EPYC).", "r²SCAN+rVV10 relaxation in VASP, 6 runs (99 to 102 atoms): 249 to 1,304 s each on 16 vCPUs (AMD EPYC, Intel Xeon).", "r²SCAN response to a field in VASP, 4 runs (99 to 102 atoms): 1,124 to 2,703 s each on 16 vCPUs (AMD EPYC, Intel Xeon).", "r²SCAN+rVV10 force constants in VASP, 4 runs (99 to 102 atoms): 477 to 981 s each on 16 vCPUs (AMD EPYC, Intel Xeon).", "r²SCAN+rVV10 elastic constants in VASP, 5 runs (99 to 102 atoms): 745 to 1,423 s each on 16 vCPUs (AMD EPYC, Intel Xeon).", "HSE06 levels in VASP, 4 runs (99 to 102 atoms): 217 to 410 s each on 16 vCPUs (AMD EPYC).", "r²SCAN optical spectrum in VASP, 4 runs (99 to 102 atoms): 616 to 945 s each on 16 vCPUs (AMD EPYC).", "melt and quench on the learned potential PET-MAD-S 1.6, 2 runs (102 atoms): 5,128 to 8,525 s each on 4 vCPUs (AMD EPYC, Intel Xeon).", "r²SCAN+rVV10 elastic constants in VASP, with no result: 856 s on 16 vCPUs (AMD EPYC)."]}